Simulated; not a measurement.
{"formula": "Sr6AsS4", "space_group": "Cmcm", "property": "band gap", "method": {"name": "HSE06, without phonons or spin–orbit coupling", "program": "dft", "known_error": "We have no test on such magnets, and in our tests on 44 magnetic insulators of 3d metals HSE06 missed the measured gap by 0.7 eV on average."}, "notes": ["The least direct gap is taken within one spin.", "Coordinates of k are in the reciprocal axes of the conventional cell.", "The remaining notes are on the crystal's structure and ground state.", "r²SCAN+rVV10 can give a metal moments that are too large, or that the real one lacks, and can choose the wrong order."], "caution": "The crystal's structure or ground state is in some doubt; see the notes after the results.", "structure": {"cell": {"a": 4.3, "b": 13.972, "c": 21.493}, "sites": [["Sr", "4a", 0, 0, 0], ["Sr", "4c", 0, 0.1776, 0.25], ["Sr", "8f", 0, 0.2731, 0.5855], ["Sr", "8f", 0, 0.4545, 0.1667], ["As", "4c", 0, 0.8408, 0.25], ["S", "8f", 0, 0.0926, 0.123], ["S", "8f", 0, 0.3622, 0.0426]], "relaxed_in": "r²SCAN+rVV10", "starting_structure": "a calculated one from the Alexandria database"}, "values": {"band_gap_eV": 0.2, "gap_type": "between opposite spins", "valence_top_at": "zone-boundary point k = (0, 1, 0)", "conduction_bottom_at": "zone-boundary point k = (0, 1, 0)", "least_direct_gap_eV": 0.3, "least_direct_gap_at": "zone-boundary point k = (0, 1, 0)"}, "ground_state": {"method": "r²SCAN+rVV10", "program": "dft", "energy_above_hull_meV_per_atom": 47, "band_gap_eV": 0.0, "magnetic_order": "ferromagnetic", "kind_of_order_is_decided_in_this_method": false}, "notes_on_the_results": {"notes": ["The valence top is in the majority spin, and the conduction bottom in the other.", "The remaining notes are on the crystal's structure and ground state.", "The magnetic order is undecided, since a rougher run with opposed spins, which are slight within the atomic spheres, ended near or below parallel spins and wasn't followed up.", "The ground state's bands, in r²SCAN+rVV10, touch or overlap only slightly, and that functional can close a real gap."]}, "run_times": {"this_property": ["HSE06 single point with band energies, 3 runs (22 atoms, 20 k-points, spin-polarised): from 75 s (bands at 4 k-points) to 89 s (bands at 3 k-points) on 32 vCPUs, summing to 4.0 min."]}}